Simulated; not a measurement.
{"formula": "Eu3Sb4S9", "space_group": "Pnma", "property": "a calculation that gave no result", "of": "relaxed structure and ground state", "method": {"name": "rev-vdW-DF2", "program": "VASP 6.6.1", "in_general": "The crystal is relaxed with density functional theory in VASP, a plane-wave PAW code, using rev-vdW-DF2, a nonlocal van der Waals functional, with spin. DFT starts from a learned potential's guess (PET-MAD or PET-OMat) where that lies near the starting structure, and from the starting structure too where the guess goes far. A few collinear magnetic orders are tried wherever a moment survives, and the relaxation keeps the starting symmetry unless such an order lowers it. All this is at 0 K, for perfectly ordered crystals, without zero-point energy, spin–orbit coupling or a Hubbard U. VASP gives the energies, forces and stresses, and our own optimiser moves the atoms and the cell, with the stress corrected for the finite cutoff."}, "notes": ["Its times may leave out other runs that it had begun."], "structure": {"relaxed_in": null, "starting_structure": "a measured one from the Crystallography Open Database", "before_relaxation": {"space_group": "Pnma", "cell": {"a": 16.495, "b": 4.031, "c": 23.843}, "sites": [["Eu", "4c", 0.057, 0.25, 0.2335], ["Eu", "4c", 0.1222, 0.25, 0.0543], ["Eu", "4c", 0.3259, 0.25, 0.1731], ["Sb", "4c", 0.0879, 0.25, 0.8936], ["Sb", "4c", 0.1681, 0.25, 0.5052], ["Sb", "4c", 0.2542, 0.25, 0.8208], ["Sb", "4c", 0.4714, 0.25, 0.894], ["S", "4c", 0.0394, 0.25, 0.6956], ["S", "4c", 0.1372, 0.25, 0.3486], ["S", "4c", 0.2498, 0.25, 0.59], ["S", "4c", 0.2533, 0.25, 0.9647], ["S", "4c", 0.2971, 0.25, 0.7237], ["S", "4c", 0.3653, 0.25, 0.3006], ["S", "4c", 0.4369, 0.25, 0.0672], ["S", "4c", 0.4384, 0.25, 0.4635], ["S", "4c", 0.4481, 0.25, 0.6381]]}}, "notes_on_the_results": {"notes": ["It was stopped before it finished."]}, "run_times": {"this_calculation": ["The learned potential PET-OMat, first guess at the structure, which DFT may not use (64 atoms): 12 s on 4 vCPUs (AMD EPYC).", "VASP, rev-vdW-DF2 single point, 2 runs (64 atoms, 6 k-points, spin-polarised, light settings): 89 min to 1.9 h each on 32 vCPUs (AMD EPYC).", "The learned potential PET-OMat, finite-difference Hessian to precondition DFT's relaxation, 2 runs (64 atoms): 14 to 16 s each on 4 vCPUs (Intel Xeon).", "VASP, rev-vdW-DF2 relaxation, unfinished, 2 runs (64 atoms, spin-polarised): 10 h (12 k-points) and 10 h (8 k-points) on 32 vCPUs.", "Together these used 750 vCPU-hours."]}}